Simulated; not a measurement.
{"formula": "C14H14CdN4O4", "space_group": "Iba2", "property": "electric field gradients and quadrupole couplings", "method": {"name": "r²SCAN+rVV10", "program": "dft", "known_error": "In our tests on 74 crystals, 83 quadrupole couplings of various elements lay typically 10% from the measured ones, and within 25% four times in five, though small ones can be far off."}, "notes": ["The gradients are for atoms at rest. Vzz is the tensor's principal value of largest size. A coupling is the size of eQVzz/h, for the isotope's tabulated quadrupole moment Q (Stone, IAEA, INDC(NDS)-0833, 2021). A site's number counts its element's sites in the structure's order.", "Our tests had no ²H, and no ¹⁴N in a molecule. Where water or a CH₃, NH₃ or NH₄ group turns, a measured coupling is an average, and can be far smaller.", "The remaining notes are on the crystal's structure and ground state.", "The gap in r²SCAN+rVV10 is typically 20 to 30% too narrow, by our tests."], "caution": "Some of these results are doubtful; see the notes after them.", "values": {"sites": {"Cd": {"Vzz_1e21_V_per_m2": -8.34, "asymmetry": 0.73}, "C1": {"Vzz_1e21_V_per_m2": 3.47, "asymmetry": 0.13}, "C2": {"Vzz_1e21_V_per_m2": 1.82, "asymmetry": 0.48}, "C3": {"Vzz_1e21_V_per_m2": 2.92, "asymmetry": 0.64}, "C4": {"Vzz_1e21_V_per_m2": -1.3, "asymmetry": 0.8}, "C5": {"Vzz_1e21_V_per_m2": 3.02, "asymmetry": 0.93}, "C6": {"Vzz_1e21_V_per_m2": 3.18, "asymmetry": 0.07}, "C7": {"Vzz_1e21_V_per_m2": 1.86, "asymmetry": 0.31}, "O1": {"Vzz_1e21_V_per_m2": -11.1, "asymmetry": 0.96, "isotope": "17O", "quadrupole_coupling_size_MHz": 6.9, "highest_NQR_line_MHz": 1.84}, "O2": {"Vzz_1e21_V_per_m2": 25.6, "asymmetry": 0.11, "isotope": "17O", "quadrupole_coupling_size_MHz": 15.8, "highest_NQR_line_MHz": 4.73}, "N1": {"Vzz_1e21_V_per_m2": -10.3, "asymmetry": 0.8, "Vzz_axis": "at 82° to the line to its nearest atom, an H", "isotope": "14N", "quadrupole_coupling_size_MHz": 5.08, "highest_NQR_line_MHz": 4.82}, "N2": {"Vzz_1e21_V_per_m2": -7.93, "asymmetry": 0.36, "Vzz_axis": "at 79° to the line to its nearest atom, an H", "isotope": "14N", "quadrupole_coupling_size_MHz": 3.92, "highest_NQR_line_MHz": 3.3}, "H1": {"Vzz_1e21_V_per_m2": 2.91, "asymmetry": 0.09, "isotope": "2H", "quadrupole_coupling_size_MHz": 0.201, "highest_NQR_line_MHz": 0.155}, "H2": {"Vzz_1e21_V_per_m2": 2.87, "asymmetry": 0.04, "isotope": "2H", "quadrupole_coupling_size_MHz": 0.198, "highest_NQR_line_MHz": 0.151}, "H3": {"Vzz_1e21_V_per_m2": 3.77, "asymmetry": 0.17, "isotope": "2H", "quadrupole_coupling_size_MHz": 0.261, "highest_NQR_line_MHz": 0.206}, "H4": {"Vzz_1e21_V_per_m2": 3.47, "asymmetry": 0.21, "isotope": "2H", "quadrupole_coupling_size_MHz": 0.24, "highest_NQR_line_MHz": 0.192}, "H5": {"Vzz_1e21_V_per_m2": 2.82, "asymmetry": 0.08, "isotope": "2H", "quadrupole_coupling_size_MHz": 0.195, "highest_NQR_line_MHz": 0.15}, "H6": {"Vzz_1e21_V_per_m2": 2.95, "asymmetry": 0.21, "isotope": "2H", "quadrupole_coupling_size_MHz": 0.204, "highest_NQR_line_MHz": 0.164}, "H7": {"Vzz_1e21_V_per_m2": 2.82, "asymmetry": 0.07, "isotope": "2H", "quadrupole_coupling_size_MHz": 0.195, "highest_NQR_line_MHz": 0.15}}}, "structure": {"cell": {"a": 11.687, "b": 17.653, "c": 6.847}, "sites": [["Cd", "4a", 0, 0, 0.0062], ["C", "8c", 0.0399, 0.2803, 0.0399], ["C", "8c", 0.0537, 0.3578, 0.0378], ["C", "8c", 0.0985, 0.1513, 0.1225], ["C", "8c", 0.122, 0.2328, 0.125], ["C", "8c", 0.1503, 0.3914, 0.1242], ["C", "8c", 0.2206, 0.2656, 0.2042], ["C", "8c", 0.2349, 0.3435, 0.2041], ["O", "8c", 0.0244, 0.1251, 0.0072], ["O", "8c", 0.128, 0.0305, 0.2576], ["N", "8c", 0.1571, 0.1056, 0.2419], ["N", "8c", 0.1601, 0.4686, 0.1359], ["H", "8c", -0.0112, 0.3933, 0.9712], ["H", "8c", 0.0357, 0.2551, 0.476], ["H", "8c", 0.1195, 0.4984, 0.0309], ["H", "8c", 0.1982, 0.1271, 0.3599], ["H", "8c", 0.1875, 0.1318, 0.7638], ["H", "8c", 0.2383, 0.4897, 0.1752], ["H", "8c", 0.2112, 0.2694, 0.7627]], "relaxed_in": "r²SCAN+rVV10", "starting_structure": "a measured one from the Crystallography Open Database"}, "ground_state": {"method": "r²SCAN+rVV10", "program": "dft", "energy_above_hull_meV_per_atom": 239, "magnetic_order": "none"}, "notes_on_the_results": {"notes": ["By Löwdin's projections, N1's p orbital along the axis of Vzz holds 1.59 electrons, and the two across it 1.13 each on average; N2's p orbital along the axis of Vzz holds 1.70 electrons, and the two across it 1.27 each on average. These counts move charge from anions to cations, so they compare only between sites with like neighbours, and to about 0.03 electron. In our tests such counts followed large changes of a gradient, but not always those of about 10%.", "Where the asymmetry is near 1, Vzz's sign and axis say little."]}, "run_times": {"this_property": ["r²SCAN+rVV10 single point with electric field gradients (74 atoms, 72 k-points): 40 s on 16 vCPUs (AMD EPYC).", "r²SCAN+rVV10 single point (74 atoms, 72 k-points): 62 s on 16 vCPUs (AMD EPYC).", "Together these used 27 vCPU-minutes."]}}